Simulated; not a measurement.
{"film": "amorphous Nb₂O₅", "guest": "Mn", "charge": "+2", "method": "Plane-wave PAW DFT in our DFT code, at Γ, in fixed periodic cells with one added atom of the guest. Many starts were proposed by a learned potential, and r²SCAN found every structure here, with a cutoff of 330 eV, coarse grids and a held total spin. Energies are single points at those structures, with a free spin and the program's search for lower electronic states, in r²SCAN, r²SCAN+rVV10 and PBEsol at 570 eV, and in HSE06 and DD-PBE0 at 510 eV. (The cutoffs are smooth, and the program's warnings quote their upper ends, 10% higher.) Another method may prefer another site, spin or path than r²SCAN's. DD-PBE0 is PBE0 with 1/ε∞ of exact exchange, here 0.21. A full shell with a wide gap was tested for a magnetic state only in r²SCAN. There is no spin–orbit coupling, and no thermal or zero-point term. A cell's highest filled and lowest empty Kohn–Sham levels are given where they lie at the guest, shifted for its images, which can put them outside the gap.", "cells": "The film is modelled by 6 periodic cells, with no surface, which were chosen from 8 for a low energy and a wide gap. First the learned potential PET-MAD-S 1.6 quenched them from the melt at a median rate of about 60 K/ps, with springs to keep hot anions from pairing. r²SCAN, in an earlier build of our DFT code, then aged each by keeping whichever of over 100 local disturbances lowered it, and r²SCAN+rVV10 relaxed it to zero stress. This record uses 2 of them.", "check_against_measurements": "This film and charge haven't been checked. In the method's main check, which it missed, singly charged ions' barriers in SiO₂ and As₂Se₃ were about a quarter too low. Six looser comparisons were from 56% too low to 31% too high, and four disputed or doubtful measurements were missed by factors of 2 to 9.", "known_errors": "Cells' barriers scatter by a median 21% of their mean. A missed chain leaves a barrier too high, and a missed site too low. Searched twice as hard from another seed, 11 barriers under 2.8 eV moved by a mean of 7% (37% at worst). Higher ones are usually too high: 11 moved by a mean of 12% (39% at worst), mostly downwards. The RPA, at r²SCAN's structures, differed from 113 full shells' barriers by a mean of 4%, and VASP's r²SCAN from 14 barriers by 1%. In cells four times as large, 9 barriers at charge +1 moved by a mean of 1.4%, and 3 other saddles weren't found again. Real films have rarer and deeper traps, and other defects, than a few small cells do.", "film_alone": {"atoms_in_a_cell": {"Nb": 30, "O": 75}, "density_g_per_cm3": 4.68, "r²SCAN_permittivity_at_Γ_as_a_median_of_three_cells": {"static": 28.26, "optical": 4.8}, "gap_at_Γ_eV": {"r²SCAN": 3.12, "r²SCAN+rVV10": 3.12, "PBEsol": 2.72, "HSE06": 4.12, "DD-PBE0": 4.53}}, "definitions": "A cell's barrier is the highest top on the lowest chain of hops found that takes the guest from its lowest site to a site at least 10 Å away, and counts from the lowest site. The search, in r²SCAN, pulled the guest from the low sites in many directions, ran elastic bands between some of them, converged the saddles that mattered, and relaxed to both sides of each. The other methods were run only at the first site and r²SCAN's one or two highest tops, so they can miss their own highest. It's that atom's own barrier, with no field and no other defect. The charge is the whole cell's, and the barrier has no correction for its images. The film's strain energy is that of its atoms as they stand, with the guest taken away, over the untouched film. Its lasting change compares the last site with the first, each emptied and relaxed. Two of the film's atoms count as bonded up to 0.33 Å over their covalent radii's sum, unless both are Si, Ge, B or P and they share two or more N, O or C neighbours. A bond is listed as broken or made only if their distance also changes by over 0.5 Å, and a metal's contacts with metals, Si or Ge aren't listed.", "this_charge's_mean_energy_over_the_stablest_at_mid-gap_eV": {"r²SCAN": 0.29, "HSE06": 0.12}, "methods_spread_percent_of_r²SCAN's": 17, "methods_agree_on_the_cells'_order": true, "rates": {"about": "log₁₀ of the rate a second of such a move, from each method's mean barrier, with an assumed prefactor of 10¹³ a second, no field, and the film and the charge unchanged. An error of 0.2 eV is 1.5 powers of ten at 400 °C.", "100 °C": {"r²SCAN": -5.9, "r²SCAN+rVV10": -6.2, "PBEsol": -2.9, "HSE06": -5.5, "DD-PBE0": -5.4, "r²SCAN's_slowest_and_fastest_cells": [-9.4, -2.5]}, "400 °C": {"r²SCAN": 2.5, "r²SCAN+rVV10": 2.4, "PBEsol": 4.2, "HSE06": 2.7, "DD-PBE0": 2.8, "r²SCAN's_slowest_and_fastest_cells": [0.6, 4.4]}}, "by_cell": {"cell 1": {"search": "249 pulls and 12 bands met 100 sites and 29 converged saddles, in 9,241 force calls, of which the last 4,099 gained little or nothing.", "r²SCAN": {"lowest_site": {"film's_bonds_changed": {"broken": {"Nb–O": 1}}, "neighbours_Å": "O 2.10, O 2.12, O 2.13, O 2.16, O 2.61", "guest's_Bader_charge_e": 1.58, "cell's_moment_μB": 5.0, "guest's_Hirshfeld_moment_μB": 4.59, "highest_filled_level": {"over_the_film's_valence_edge_eV": 1.07, "share_on_the_guest": 0.58}, "film's_strain_energy_eV": 1.78, "atoms_within_3.6_Å_of_the_guest_xyz": "O 1.07 -0.71 -1.67; O 0.41 1.84 -0.97; O -1.47 -1.36 0.71; O -0.71 0.77 1.89; O 1.59 -1.12 1.74; O -0.93 -2.54 -1.74; Nb -2.36 -0.40 2.16; O 2.39 1.84 1.21; O -3.08 1.04 0.64; O 0.44 -3.27 0.44; O 3.02 -1.54 -0.05; Nb 3.19 -0.02 1.21; O 3.40 0.78 -0.62"}, "highest_top": {"distance_from_the_lowest_site_Å": 9.4, "film's_bonds_changed_since_then": {"made": {"Nb–O": 1}}, "neighbours_Å": "O 1.95, O 2.04, O 2.10, O 2.37, O 2.64", "guest's_Bader_charge_e": 1.51, "cell's_moment_μB": 5.0, "guest's_Hirshfeld_moment_μB": 4.47, "highest_filled_level": {"over_the_film's_valence_edge_eV": 1.01, "share_on_the_guest": 0.55}, "film's_strain_energy_eV": 2.06, "atoms_within_3.6_Å_of_the_guest_xyz": "O 0.22 1.85 0.57; O -0.29 -1.72 1.06; O 0.09 -1.36 -1.60; O 0.51 1.17 -1.99; O -2.37 -0.88 -0.76; O -0.79 0.66 2.49; Nb -1.01 -2.49 -0.54; O 1.53 -0.23 2.43; Nb -0.16 2.72 -1.18; Nb 1.05 1.64 2.41; O -2.09 2.01 -1.33; Nb 0.54 -0.28 -3.35; Nb 1.10 -2.10 2.64"}, "hops": [{"top_eV": 1.08, "neighbours_at_the_top_Å": "O 2.07, O 2.09, O 2.12", "next_site_eV": 0.75, "neighbours_there_Å": "O 2.03, O 2.04, O 2.13, O 2.17", "guest_moves_Å": 3.8, "film's_largest_move_Å": 0.4, "lesser_sites_passed": 1}, {"top_eV": 1.29, "neighbours_at_the_top_Å": "O 1.94, O 1.98, O 2.03", "next_site_eV": 0.82, "neighbours_there_Å": "O 2.10, O 2.10, O 2.10, O 2.11, O 2.37", "guest_moves_Å": 3.8, "film's_largest_move_Å": 0.7, "lesser_sites_passed": 1}, {"top_eV": 1.39, "neighbours_at_the_top_Å": "O 2.05, O 2.07, O 2.13, O 2.62", "next_site_eV": 0.53, "neighbours_there_Å": "O 2.07, O 2.07, O 2.08, O 2.13, O 2.23", "guest_moves_Å": 5.9, "film's_largest_move_Å": 0.8, "lesser_sites_passed": 7}, {"top_eV": 1.66, "neighbours_at_the_top_Å": "O 1.95, O 2.04, O 2.10, O 2.37, O 2.64", "next_site_eV": 0.7, "neighbours_there_Å": "O 2.08, O 2.10, O 2.15, O 2.15, O 2.38", "guest_moves_Å": 4.3, "film's_largest_move_Å": 0.6, "lesser_sites_passed": 2}, {"top_eV": 0.93, "neighbours_at_the_top_Å": "O 2.02, O 2.02, O 2.11", "next_site_eV": 0.84, "neighbours_there_Å": "O 2.08, O 2.13, O 2.17, O 2.26, O 2.33", "guest_moves_Å": 1.5, "film's_largest_move_Å": 0.5}], "film's_bonds_changed_at_the_end": {"made": {"Nb–O": 1}}, "lasting_change_in_the_film_eV": 0.0}}, "cell 2": {"search": "485 pulls and 13 bands met 151 sites and 51 converged saddles, in 15,742 force calls, of which the last 3,862 gained little or nothing.", "r²SCAN": {"lowest_site": {"film's_bonds_changed": {"broken": {"Nb–O": 7}, "made": {"Nb–O": 2}}, "neighbours_Å": "O 1.97, O 2.01, O 2.10, O 2.15, O 2.28", "guest's_Bader_charge_e": 1.58, "cell's_moment_μB": 5.0, "guest's_Hirshfeld_moment_μB": 4.43, "highest_filled_level": {"over_the_film's_valence_edge_eV": 1.25, "share_on_the_guest": 0.62}, "film's_strain_energy_eV": 1.57, "atoms_within_3.6_Å_of_the_guest_xyz": "O -1.97 0.13 0.04; O -0.03 0.69 -1.89; O 1.21 -0.73 1.56; O -0.23 -2.03 -0.68; O -0.35 2.24 0.26; O 2.12 -1.11 -1.20; O -0.32 1.12 2.75; Nb -0.30 2.61 -1.69; Nb 3.03 -0.44 0.73; O 2.84 1.38 0.52; Nb -1.13 -3.10 0.53; Nb 0.50 -0.35 3.39"}, "highest_top": {"distance_from_the_lowest_site_Å": 9.9, "film's_bonds_changed_since_then": {"broken": {"Nb–O": 2}, "made": {"Nb–O": 3}}, "neighbours_Å": "O 2.06, O 2.08, O 2.08, O 2.13, O 2.21, O 2.27", "guest's_Bader_charge_e": 1.57, "cell's_moment_μB": 5.0, "guest's_Hirshfeld_moment_μB": 4.4, "highest_filled_level": {"over_the_film's_valence_edge_eV": 1.54, "share_on_the_guest": 0.62}, "film's_strain_energy_eV": 2.43, "atoms_within_3.6_Å_of_the_guest_xyz": "O -0.37 2.03 -0.04; O -2.03 -0.43 0.07; O 1.63 0.28 -1.27; O -0.26 -0.73 1.98; O 1.18 -1.87 0.14; O -0.52 -1.03 -1.96; O 2.20 0.22 1.74; Nb 1.50 -1.74 -1.76; Nb -2.12 -0.96 2.07; Nb 1.61 -1.81 2.11; Nb 1.37 2.89 -0.53; Nb -3.09 -0.06 -1.39; O -2.54 1.29 1.86; O -2.13 0.82 -2.64; Nb -1.41 2.83 1.53"}, "hops": [{"top_eV": 1.1, "neighbours_at_the_top_Å": "O 1.90, O 1.92, O 1.95", "next_site_eV": 0.36, "neighbours_there_Å": "O 2.13, O 2.13, O 2.14, O 2.16, O 2.28, O 2.63", "guest_moves_Å": 3.4, "film's_largest_move_Å": 1.0, "lesser_sites_passed": 2}, {"top_eV": 0.71, "neighbours_at_the_top_Å": "O 2.01, O 2.06, O 2.12, O 2.57", "next_site_eV": 0.4, "neighbours_there_Å": "O 2.14, O 2.14, O 2.15, O 2.19, O 2.20", "guest_moves_Å": 0.0, "film's_largest_move_Å": 0.7, "lesser_sites_passed": 4}, {"top_eV": 0.86, "neighbours_at_the_top_Å": "O 2.02, O 2.04, O 2.17, O 2.31, O 2.48, O 2.52", "next_site_eV": 0.18, "neighbours_there_Å": "O 2.07, O 2.07, O 2.08, O 2.16, O 2.46", "guest_moves_Å": 1.8, "film's_largest_move_Å": 1.7, "lesser_sites_passed": 3}, {"top_eV": 0.91, "neighbours_at_the_top_Å": "O 1.95, O 2.03, O 2.07, O 2.14", "next_site_eV": 0.22, "neighbours_there_Å": "O 2.10, O 2.10, O 2.17, O 2.18, O 2.33", "guest_moves_Å": 3.9, "film's_largest_move_Å": 0.4, "lesser_sites_passed": 1}, {"top_eV": 0.85, "neighbours_at_the_top_Å": "O 1.90, O 1.94, O 1.99", "next_site_eV": 0.33, "neighbours_there_Å": "O 2.12, O 2.13, O 2.14, O 2.21, O 2.27, O 2.29, O 2.38", "guest_moves_Å": 3.8, "film's_largest_move_Å": 0.3, "lesser_sites_passed": 2}, {"neighbours_at_the_top_Å": "O 2.06, O 2.08, O 2.08, O 2.13, O 2.21, O 2.27", "next_site_eV": 0.91, "neighbours_there_Å": "O 1.97, O 2.03, O 2.16, O 2.18, O 2.21, O 2.38", "guest_moves_Å": 1.9, "film's_largest_move_Å": 1.6, "lesser_sites_passed": 4}], "film's_bonds_changed_at_the_end": {"broken": {"Nb–O": 5}, "made": {"Nb–O": 4}}, "lasting_change_in_the_film_eV": 0.49}}}, "doubts": ["Some of these results are doubtful; see the notes after them."], "notes_on_the_results": {"doubts": ["In the single step over the highest top in cell 2, one of the film's atoms moves 1.4 Å, and the guest only 0.2 Å. That may be what frees the guest, or a lower chain may avoid it."]}, "run_times": ["further relaxations at one charge, in r²SCAN at the searches' cutoff, in our DFT code, 2 runs (106 atoms): 157 to 163 s each on one H100.", "a stretch of the search for hops, in r²SCAN at the searches' cutoff, in our DFT code, 2 runs (106 atoms): 1,628 to 2,790 s each on one H100.", "bands that could complete a lower chain, in r²SCAN at the searches' cutoff, in our DFT code (106 atoms): 52 s on one H100.", "single points in r²SCAN, with the search for lower states, in our DFT code, 7 runs (105 to 106 atoms): 216 to 926 s each on 8 vCPUs (AMD EPYC 9755).", "single points in r²SCAN, then r²SCAN+rVV10, then PBEsol, with the search for lower states, in our DFT code, 5 runs (106 atoms): 256 to 336 s each on 8 vCPUs (AMD EPYC 9755).", "single points in HSE06, then DD-PBE0, with the search for lower states, in our DFT code, 5 runs (106 atoms): 26 to 27 s each on one H100.", "relaxations of the film with the guest taken out, in r²SCAN at the searches' cutoff, in our DFT code, 2 runs (105 atoms): 277 to 336 s each on 4 vCPUs (AMD EPYC 9755)."]}